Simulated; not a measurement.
{"formula": "AlWO4", "space_group": "C2/m", "property": "lattice thermal conductivity", "of": {"temperature_K": 300}, "method": {"name": "the phonons' Boltzmann equation with three-phonon, four-phonon and isotope scattering, and wave-like tunnelling between branches, on forces from r²SCAN+U", "program": "The DFT code, phono3py 4.13 and FourPhonon 1.3, with our own scripts for the force constants", "known_error": "In our test of r²SCAN near 300 K on 44 crystals that are bonded in three dimensions, it lay typically 13% above single crystals' measured values and 50% above polycrystals', and one in ten was off by a factor of 2."}, "notes": ["The crystal is taken as perfectly ordered, and any mixing of its elements on one kind of site, as in a solid solution, would usually lower the conductivity, and greatly if their masses differ widely.", "The conductivity is a mean over directions, for the perfect lattice as it is at 0 K, whether or not that survives to this temperature.", "The force constants were fitted to the forces in 118 randomly displaced supercells, with Born charges found by perturbation theory with r²SCAN+U.", "The strongest bonds set the cubic forces' share, which says little of a loosely held atom.", "The carriers' medians are weighted by the heat that each mode carries, and that of the free path needn't be the product of the other two. These medians follow whichever modes still carry the heat, so more scattering can raise them.", "The carriers' speed along a direction is only its part that way, and the figures that name no direction are of the mean.", "Branches are counted from the lowest at each wavevector.", "The phonons' mesh has 630 wavevectors, and a listed mode's share of the heat is that of all its equivalent wavevectors together. The modes nearest Γ also stand for the longer waves that the mesh misses, so their shares, and those of the lowest frequencies, depend on the mesh.", "Tunnelling between branches is in the conductivity, and is left out of the shares of the heat and of the medians. Tunnelling isn't calculated again for any figure in grains, with one isotope or without four-phonon scattering.", "The grains' walls are taken to scatter every phonon.", "Wavevectors q are in the reciprocal axes of the conventional cell.", "The values leave out spin–orbit coupling.", "The remaining notes are on the crystal's structure and ground state.", "In our tests on oxides, the gap in r²SCAN with a U missed measured ones by 0.5 eV on average, and was about as often too wide as too narrow."], "caution": "The crystal's structure or ground state is in some doubt; see the notes after the results.", "structure": {"cell": {"a": 9.114, "b": 5.726, "c": 4.562, "beta": 92.34}, "sites": [["Al", "4i", 0.2393, 0, 0.5108], ["W", "4g", 0, 0.2721, 0], ["O", "4i", 0.0973, 0, 0.8007], ["O", "4i", 0.385, 0, 0.2221], ["O", "8j", 0.1506, 0.2544, 0.3027]], "relaxed_in": "r²SCAN+U (U = 3 eV on W)", "starting_structure": "a measured one from the Crystallography Open Database"}, "values": {"conductivity_W_per_m_K": 32, "conductivity_by_axis_W_per_m_K": {"a": 25, "b": 44, "c": 27}, "principal_conductivities_W_per_m_K": [19, 34, 44], "isotopically_pure_conductivity_W_per_m_K": 33, "conductivity_in_100_nm_grains_W_per_m_K": 17, "lattice_thermal_diffusivity_mm2_per_s": 11, "isochoric_heat_capacity_MJ_per_m3_K": 2.87, "heat_carriers": {"median_free_path_nm": 71, "median_speed_km_per_s": 4.0, "median_lifetime_ps": 17, "percent_of_heat_capacity_that_carries_half_the_heat": 1.6}, "heat_carriers_along_the_best_direction": {"median_speed_km_per_s": 3.4, "median_lifetime_ps": 15, "percent_of_heat_capacity_that_carries_half_the_heat": 1.7}, "heat_carriers_along_the_worst_direction": {"median_speed_km_per_s": 2.7, "median_lifetime_ps": 20, "percent_of_heat_capacity_that_carries_half_the_heat": 0.56}, "frequency_below_which_heat_is_carried_cm-1": {"50%": 98, "90%": 294}, "percent_of_heat_by_frequency_cm-1": {"0 to 50": 14, "50 to 100": 38, "100 to 150": 24, "150 to 200": 5, "200 to 250": 5, "250 to 300": 4, "300 to 350": 3, "350 to 400": 2, "over 400": 4}, "percent_of_heat_by_branch": {"1": 27, "2": 27, "3": 22, "4": 1, "5": 3, "6": 3, "7 to 36": 16}, "modes_that_carry_the_most_heat": [{"branch": 3, "at": "q = (1/5, 0, 0)", "equivalent_wavevectors": 2, "frequency_cm-1": 53, "speed_km_per_s": 7.9, "lifetime_ps": 89, "percent_of_heat": 3.2}, {"branch": 3, "at": "q = (0, 0, 1/9)", "equivalent_wavevectors": 2, "frequency_cm-1": 59, "speed_km_per_s": 7.9, "lifetime_ps": 78, "percent_of_heat": 3.2}, {"branch": 2, "at": "q = (0, 1/7, 0)", "equivalent_wavevectors": 2, "frequency_cm-1": 38, "speed_km_per_s": 4.6, "lifetime_ps": 170, "percent_of_heat": 2.5}, {"branch": 3, "at": "q = (0, 1/7, 0)", "equivalent_wavevectors": 2, "frequency_cm-1": 68, "speed_km_per_s": 7.9, "lifetime_ps": 52, "percent_of_heat": 2.2}, {"branch": 1, "at": "q = (1/5, 0, −1/9)", "equivalent_wavevectors": 2, "frequency_cm-1": 34, "speed_km_per_s": 3.2, "lifetime_ps": 270, "percent_of_heat": 1.6}, {"branch": 1, "at": "q = (1/5, 1/7, 1/9)", "equivalent_wavevectors": 4, "frequency_cm-1": 52, "speed_km_per_s": 3.9, "lifetime_ps": 100, "percent_of_heat": 1.5}, {"branch": 3, "at": "q = (1/5, 1/7, 0)", "equivalent_wavevectors": 4, "frequency_cm-1": 84, "speed_km_per_s": 7.0, "lifetime_ps": 28, "percent_of_heat": 1.5}, {"branch": 1, "at": "q = (1/5, 0, 1/9)", "equivalent_wavevectors": 2, "frequency_cm-1": 36, "speed_km_per_s": 3.2, "lifetime_ps": 260, "percent_of_heat": 1.5}], "heat_capacity_weighted_anharmonic_linewidth_percent_of_frequency": 0.87, "cubic_forces_at_classical_thermal_displacements_percent_of_harmonic": 12, "four_phonon_percent_of_heat_carrying_phonons_scattering": 2, "tunnelling_percent_of_conductivity": 1}, "ground_state": {"method": "r²SCAN+U", "program": "dft", "energy_above_hull_meV_per_atom": 0, "magnetic_order": "none"}, "notes_on_the_results": {"notes": ["The direction of the lowest principal value lies 41° from a.", "The conductivity would be 2% higher without four-phonon scattering, and 1% lower in the relaxation-time approximation.", "Our own correction for the longest sound waves, which phono3py's mesh samples poorly, gives 13% of the conductivity.", "A separate calculation of its harmonic spectrum, by frozen waves, found no imaginary mode at its own wavevectors.", "The remaining notes are on the crystal's structure and ground state.", "Two compounds that might be among its lowest competing phases, W₈O₂₁ (from the Materials Project, space group Pbam, with 116 atoms in its primitive cell) and W₂₅O₇₃ (from the Materials Project, space group P2/c, with 196 atoms in its primitive cell), went uncalculated, so the energy above the hull may be too low."]}, "run_times": {"this_property": ["Drawing of randomly displaced supercells: 2 s on 4 vCPUs (Intel Xeon).", "r²SCAN+U single point, 74 runs: from 10 s (36 atoms, 12 k-points) to 48 s (48 atoms, 12 k-points) on 4 vCPUs, summing to 25 min.", "r²SCAN+U single point, 48 runs: from 8 s (36 atoms, 24 k-points) to 36 s (60 atoms, 9 k-points) on 16 vCPUs, summing to 10 min.", "r²SCAN+U DFPT permittivity and Born charges with their ground state (12 atoms, 120 k-points, 480-point k-mesh for the field's response in a reduced basis): 2.4 min on 16 vCPUs (AMD EPYC).", "phono3py and FourPhonon, phonon Boltzmann transport with three-phonon scattering and randomly sampled four-phonon processes, after a fit of force constants to given forces (12 atoms, 630 three-phonon q-points): 4.4 min on 16 vCPUs (Intel Xeon).", "Together these used 6.2 vCPU-hours."]}}